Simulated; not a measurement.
{"formula": "CaSb2Te4", "space_group": "R-3m", "property": "Bader charges", "method": {"name": "r²SCAN+rVV10, with Bader's analysis of the density", "program": "our DFT code", "known_error": "In our tests on over 100 crystals, our DFT code's and VASP's mean charges of an element differed by 0.01 e in the median, and by about 0.3 e at most, in perchlorates, where our DFT code's match a calculation with all the electrons."}, "notes": ["Sites are numbered by element in the order of the structure's list, and are given only where an element's atoms differ by 0.05 e or more.", "A Bader charge is not an oxidation state: in a salt it's usually smaller, and in an alloy it also counts how the atoms share the space.", "Our own script averages the atoms' charges, and gives any maximum of the density on a bond between two like atoms of a non-metal or metalloid to those atoms.", "The values leave out spin–orbit coupling.", "The remaining notes are on the crystal's structure and ground state.", "The ground state's two gaps alone don't show whether spin–orbit coupling has inverted the bands.", "Without spin–orbit coupling, a narrow gap in r²SCAN+rVV10 of a compound of Sb, Te, Hg or Tl can be too wide as well as too narrow.", "With spin–orbit coupling a gap in r²SCAN+rVV10 is usually too narrow, unless the bands are inverted, so it needn't be nearer the real one than the gap without."], "structure": {"cell": {"a": 4.341, "c": 42.361}, "sites": [["Ca", "3a", 0, 0, 0], ["Sb", "6c", 0, 0, 0.4254], ["Te", "6c", 0, 0, 0.1309], ["Te", "6c", 0, 0, 0.2885]], "relaxed_in": "r²SCAN+rVV10", "starting_structure": "a calculated one, made by putting other elements into a structure from the Materials Project or the Crystallography Open Database and relaxing it with the learned potential PET-OMat"}, "values": {"mean_charges_e": {"Ca": 1.43, "Sb": 0.67, "Te": -0.7}, "charges_of_unlike_sites_e": {"Te1": -0.38, "Te2": -1.01}, "mean_basin_volumes_Å3": {"Ca": 14.7, "Sb": 25.7, "Te": 41.1}}, "ground_state": {"method": "r²SCAN+rVV10", "program": "our DFT code", "energy_above_hull_meV_per_atom": 39, "magnetic_order": "none"}, "run_times": {"this_property": ["Our DFT code, r²SCAN+rVV10 single point with Bader charges (7 atoms, 196 k-points): 16 s on 4 vCPUs (AMD EPYC)."]}}